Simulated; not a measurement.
{"formula": "PdSnS", "space_group": "P2_13", "property": "refractive index and optical absorption", "method": {"name": "r²SCAN by independent particles, moved to HSE06's gap, without excitons, local fields, phonons or spin–orbit coupling", "program": "dft", "known_error": "In our tests on 54 crystals with direct gaps over 1.2 eV, it missed the refractive index measured below the gap by 3% on average, while Abbe numbers were about a quarter too high, and absorption near the edge was often only half the measured."}, "notes": ["The onsets share the error of HSE06's gap. In our tests on nine compounds of Pd, Pt or Ir without moments, none an oxide, fluoride or chloride, HSE06 missed the measured gap by 0.3 eV on average, either way.", "Coordinates of k are in the reciprocal axes of the conventional cell."], "caution": "Some of these results are doubtful; see the notes after them.", "structure": {"cell": {"a": 6.172}, "sites": [["Pd", "4a", 0.0109, 0.0109, 0.0109], ["Sn", "4a", 0.3845, 0.3845, 0.3845], ["S", "4a", 0.6215, 0.6215, 0.6215]], "relaxed_in": "r²SCAN", "starting_structure": "a calculated one, made by putting other elements into a structure from the Materials Project or the Crystallography Open Database and relaxing it with the learned potential PET-OMat"}, "values": {"refractive_index_at_long_wavelengths": 5.09, "electronic_permittivity": 25.9, "refractive_index_at_589_nm": 3.76, "abbe_number": null, "onset_of_direct_absorption_at_1_per_μm_eV": 0.69, "onset_above_band_gap_eV": 0.35, "onset_of_direct_absorption_at_10_per_μm_eV": 0.73, "direct_absorption_at_589_nm_per_μm": 46, "efficiency_of_an_ideal_solar_cell_0.5_μm_thick_by_direct_absorption_percent": 6.0}, "ground_state": {"method": "r²SCAN", "program": "dft", "energy_above_hull_meV_per_atom": 0, "magnetic_order": "none"}, "notes_on_the_results": {"notes": ["Every transition is moved up by 0.13 eV, which makes the least direct gap 0.69 eV, as in HSE06. The band gap in HSE06 is 0.34 eV, and without phonons nothing is absorbed between the two.", "The transition across r²SCAN's least direct gap, at a point near k = (0.2, 0, 0), is weak: its Kane energy 2|p|²/m is 0.20 eV, as a mean over polarisations. The first transition at that point whose mean Kane energy is 1 eV or more lies 1.67 eV higher. But absorption is strong just above that gap, so the transition across the least direct gap doesn't describe the edge.", "Up to 8 eV, the mean ε₂, smoothed by 0.1 eV, has a peak of 34 at 1.4 eV.", "Light of 589 nm lies above the direct gap, so the index there is the real part of a complex one, which we haven't tested and which can change fast with the wavelength. The index doesn't rise from 656 nm to 486, where it is 3.68 and 3.23, so it has no Abbe number.", "Sunlight (AM1.5G) offers 68.1 mA/cm² above the band gap of 0.34 eV, of which a film 500 nm thick on a mirror, with no reflection at its front, absorbs 61.0 by direct transitions. With only the radiative loss of a perfect absorber with that gap, a film's efficiency would be 6.0%.", "The remaining notes are on the crystal's structure and ground state.", "Learned potentials relaxed some other structures of this formula and put them higher, and DFT didn't calculate them, so one may still be lower.", "In r²SCAN, a gap as narrow as this crystal's is often half the real one, or less."]}, "run_times": {"this_property": ["HSE06 single point with band energies, 3 runs (12 atoms, 54 k-points): from 30 s (bands at 6 k-points) to 1.7 min (bands at 7 k-points) on 16 vCPUs, summing to 2.8 min.", "HSE06 single point (12 atoms, 54 k-points): 29 s on 16 vCPUs (AMD EPYC).", "r²SCAN single point with independent-particle optics (12 atoms, 128 k-points, 142 bands, k·p interpolation between the k-points): 48 s on 4 vCPUs (Intel Xeon).", "r²SCAN single point with independent-particle optics (12 atoms, 128 k-points, 1 k-point for the optics, 38 empty bands): 25 s on 4 vCPUs (Intel Xeon).", "Together these used 57 vCPU-minutes."]}}